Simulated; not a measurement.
{"formula": "HfTaCo2H6", "space_group": "Amm2", "property": "Bader charges", "method": {"name": "r²SCAN, with Bader's analysis of the density", "program": "our DFT code", "known_error": "In our tests on over 100 crystals, our DFT code's and VASP's mean charges of an element differed by 0.01 e in the median, and by about 0.3 e at most, in perchlorates, where our DFT code's match a calculation with all the electrons."}, "notes": ["Sites are numbered by element in the order of the structure's list, and are given only where an element's atoms differ by 0.05 e or more.", "A Bader charge is not an oxidation state: in a salt it's usually smaller, and in an alloy it also counts how the atoms share the space.", "Our own script averages the atoms' charges, and gives any maximum of the density on a bond between two like atoms of a non-metal or metalloid to those atoms.", "Electrons between the atoms, as in an electride, count as an atom's unless the density has a maximum there.", "The values leave out spin–orbit coupling.", "The remaining notes are on the crystal's structure and ground state.", "r²SCAN can give a metal moments that are too large, or that the real one lacks, and can choose the wrong order.", "r²SCAN puts the magnetic metals Cr, Fe and Co too low in energy beside many of their compounds, so this crystal's energy above the hull may be too high."], "caution": "The crystal's structure or ground state is in some doubt; see the notes after the results.", "structure": {"cell": {"a": 4.261, "b": 3.41, "c": 10.08}, "sites": [["Hf", "2a", 0, 0, 0], ["Ta", "2b", 0.5, 0, 0.2677], ["Co", "2a", 0, 0, 0.7073], ["Co", "2b", 0.5, 0, 0.5609], ["H", "2a", 0, 0, 0.2135], ["H", "2b", 0.5, 0, 0.0624], ["H", "4c", 0.2533, 0, 0.437], ["H", "4c", 0.2675, 0, 0.8196]], "relaxed_in": "r²SCAN", "starting_structure": "a calculated one, made by putting other elements into a structure from the Materials Project or the Crystallography Open Database and relaxing it with the learned potential PET-OMat"}, "values": {"mean_charges_e": {"Hf": 1.88, "Ta": 1.65, "Co": -0.24, "H": -0.51}, "charges_of_unlike_sites_e": {"Co1": -0.3, "Co2": -0.19, "H1": -0.42, "H2": -0.47, "H3": -0.55, "H4": -0.52}, "mean_basin_volumes_Å3": {"Hf": 11.9, "Ta": 12.4, "Co": 11.4, "H": 4.3}}, "ground_state": {"method": "r²SCAN", "program": "our DFT code", "energy_above_hull_meV_per_atom": 14, "magnetic_order": "antiferromagnetic"}, "notes_on_the_results": {"notes": ["The remaining notes are on the crystal's structure and ground state.", "In its magnetic order, a distortion strains the crystal by up to 0.2% and shifts atoms by up to 0.04 Å, which is averaged out in the structure that is given."]}, "run_times": {"this_property": ["Our DFT code, r²SCAN single point with Bader charges (20 atoms, 640 k-points, spin-polarised): 45 s on 16 vCPUs (AMD EPYC)."]}}